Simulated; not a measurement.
{"formula": "Ba3Mg4Sn4", "space_group": "Immm", "property": "plasma frequency and Fermi velocity", "method": {"name": "r²SCAN", "program": "The DFT code and BoltzTraP2 26.3.1", "known_error": "In our tests on 28 metals, its plasma frequencies missed the measured ones by 13% in the median and were mostly too high, most of all in the magnets Fe and FeSn, at 1.7 and 2.6 times the measured."}, "notes": ["BoltzTraP2 interpolated the bands from 1874 irreducible k-points. The sums over the Fermi surface are at 300 K, without spin–orbit coupling. The plasma frequency is Drude's, unscreened. All electrons are taken to have one mean free path λ, which isn't calculated. Correlations that make electrons heavier are left out."], "caution": "Some of these results are doubtful; see the notes after them.", "structure": {"cell": {"a": 5.135, "b": 7.91, "c": 16.654}, "sites": [["Ba", "2a", 0, 0, 0], ["Ba", "4j", 0.5, 0, 0.3777], ["Mg", "8l", 0, 0.3026, 0.3298], ["Sn", "4h", 0, 0.1858, 0.5], ["Sn", "4i", 0, 0, 0.2183]], "relaxed_in": "r²SCAN", "starting_structure": "a calculated one from the Alexandria database"}, "values": {"plasma_frequency_eV": 1.04, "rms_fermi_velocity_1e5_m_per_s": 3.28, "resistivity_times_mean_free_path_1e-16_ohm_m2": 175, "lowest_plasma_frequency_eV": 0.54, "highest_plasma_frequency_eV": 1.48, "resistivity_times_mean_free_path_along_best_axis_1e-16_ohm_m2": 96.9, "resistivity_times_mean_free_path_along_worst_axis_1e-16_ohm_m2": 602}, "ground_state": {"method": "r²SCAN", "program": "dft", "energy_above_hull_meV_per_atom": 24, "magnetic_order": "none"}, "notes_on_the_results": {"notes": ["The plasma frequency is 1.48 eV along a, 0.86 along b and 0.54 along c, with a root mean square of 1.04. On their own k-mesh, these sums have 0.12 states per eV and atom at the Fermi level.", "The resistivity times λ is 96.9 × 10⁻¹⁶ Ω m² along a, 193 along b and 602 along c, with a harmonic mean of 175.", "In this method it has few carriers, whose number rests on a slight overlap of the bands, so these figures are only rough."]}, "run_times": {"this_property": ["r²SCAN single point with band energies, 9 runs (11 atoms, 135 k-points): from 12 s (bands at 48 k-points) to 68 s (bands at 1,874 k-points) on 16 vCPUs (AMD EPYC), summing to 4.2 min.", "BoltzTraP2, band interpolation and Boltzmann transport, 5 runs (11 atoms, 5 bands): from 3 s (48 irreducible k-points) to 23 s (1,874 irreducible k-points) on 4 vCPUs (AMD EPYC), summing to 39 s.", "Together these used 71 vCPU-minutes."]}}